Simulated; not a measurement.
{"formula": "NbAu2", "space_group": "P6/mmm", "property": "relaxed structure and ground state", "method": {"name": "vdW-DF-cx", "program": "VASP 6.6.1", "in_general": "The crystal is relaxed with density functional theory in VASP, a plane-wave PAW code, using vdW-DF-cx, a nonlocal van der Waals functional, with spin. DFT starts from a learned potential's guess (PET-MAD or PET-OMat) where that lies near the starting structure, and from the starting structure too where the guess goes far. A few collinear magnetic orders are tried wherever a moment survives, and the relaxation keeps the starting symmetry unless such an order lowers it. All this is at 0 K, for perfectly ordered crystals, without zero-point energy, spin–orbit coupling or a Hubbard U. VASP gives the energies, forces and stresses, and our own optimiser moves the atoms and the cell, with the stress corrected for the finite cutoff."}, "values": {"volume_Å3_per_atom": 16.92, "density_g_per_cm3": 15.93, "formation_energy_eV_per_atom": -0.188, "band_gap_eV": 0.0, "magnetic_order": "none"}, "structure": {"cell": {"a": 4.631, "c": 2.733}, "sites": [["Nb", "1a", 0, 0, 0], ["Au", "2d", "1/3", "2/3", 0.5]], "relaxed_in": "vdW-DF-cx", "starting_structure": "a measured one from the Crystallography Open Database", "before_relaxation": {"space_group": "P6/mmm", "cell": {"a": 4.61, "c": 2.72}, "sites": [["Nb", "1a", 0, 0, 0], ["Au", "2d", "1/3", "2/3", 0.5]]}}, "measured": ["Measured at an unlisted temperature: a = 4.610 Å and c = 2.720 Å (Naturwissenschaften 47, 512, 1960; COD 1510446). The relaxed volume is 1.4% larger."], "notes_on_the_results": {"notes": ["Relaxed NbAu₂: space group P6/mmm, 3 atoms in the primitive cell, 16.92 Å³ per atom, 15.93 g/cm³", "Neighbours: Nb has 2 Nb at 2.73 Å and 12 Au at 3.00 Å. Au has 5 Au (3 at 2.67 and 2 at 2.73 Å) and 6 Nb at 3.00 Å.", "Formation energy: −0.188 eV per atom, from bcc Nb (space group Im-3m) and fcc Au (space group Fm-3m).", "Magnetism: no moments. No lower state came from starting with parallel spins.", "Band gap (vdW-DF-cx): none, so it is a metal. The density of states at the Fermi level, averaged over about 0.1 eV, is 0.29 per eV per atom."]}, "run_times": {"this_calculation": ["VASP, vdW-DF-cx single point, 3 runs (3 atoms, light settings): from 23 s (588 k-points) to 42 s (112 k-points, spin-polarised) on 16 vCPUs, summing to 1.7 min.", "The learned potential PET-OMat, finite-difference Hessian to precondition DFT's relaxation, 2 runs (3 atoms): 8 s each on 4 vCPUs (AMD EPYC).", "VASP, vdW-DF-cx relaxation, 2 runs (3 atoms): 71 s (539 k-points, 4 steps) and 2.5 min (2,736 k-points, 3 steps) on 16 vCPUs (AMD EPYC).", "VASP, vdW-DF-cx single point with band energies (3 atoms, 1,134 k-points, bands at 204 k-points): 45 s on 16 vCPUs (Intel Xeon).", "Together these used 1.7 vCPU-hours."]}}